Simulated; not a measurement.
{"formula": "C18H4N2O4", "space_group": "P2_1/c", "property": "orbital make-up of the electronic states", "method": {"name": "r²SCAN+rVV10, with Löwdin's projections of the states", "program": "our DFT code", "known_error": "In our tests on 61 crystals, our DFT code and VASP agreed within 0.05 eV on a centre and 1 point on a share nine times in ten, but another choice of orbitals often changes a share by 10 to 60% of itself, and typically moves a centre by 0.1 eV, or by 0.3 for an early metal's d and 0.7 for a metal's p."}, "notes": ["Our DFT code projects the states on free atoms' orbitals, made orthogonal by Löwdin's method, and our own script averages over energy, so counts and shares are approximate.", "A shell's centre is the mean energy of the middle 80% of its filled states, over all its element's atoms, and its marks are the means around their 10% and 90% points. Its count includes its share of the bonds, so a formally empty shell has one too.", "What a shell has below the lowest energy that is counted, as in the 2s bands of N, O and F, is left out, so its count can be short.", "Energies are from the valence-band top, and states are counted down to −12 eV. A shell may have gaps between its marks, so its centre is a mean and needn't be a level. Weight in a distant band can pull a mark far out, and the centre too.", "The shares of the highest filled and the lowest empty state are means over any states that are degenerate with them. Those within 0.3 eV can differ, since a flatter band nearby can outweigh that state.", "The rest of the states lies in shells that aren't named, such as most elements' outer s, or in no orbital, as between the atoms."], "caution": "The crystal's structure or ground state is in some doubt; see the notes after the results.", "structure": {"cell": {"a": 10.95, "b": 6.545, "c": 9.122, "beta": 100.56}, "sites": [["C", "4e", 0.0241, 0.1411, 0.1275], ["C", "4e", 0.0664, 0.0184, 0.5244], ["C", "4e", 0.1105, 0.2002, 0.5979], ["C", "4e", 0.1159, 0.6812, 0.419], ["C", "4e", 0.1543, 0.6268, 0.9979], ["C", "4e", 0.2373, 0.2347, 0.6442], ["C", "4e", 0.2805, 0.5943, 0.0457], ["C", "4e", 0.3224, 0.0863, 0.6194], ["C", "4e", 0.4522, 0.1122, 0.6702], ["H", "4e", 0.2684, 0.1235, 0.2003], ["H", "4e", 0.3449, 0.7111, 0.0248], ["O", "4e", 0.0583, 0.5247, 0.681], ["O", "4e", 0.1886, 0.5524, 0.393], ["N", "4e", 0.4416, 0.6252, 0.7893]], "relaxed_in": "r²SCAN+rVV10", "starting_structure": "a measured one from the Crystallography Open Database"}, "values": {"filled_shells": {"C 2p": {"electrons_per_atom": 2.5, "centre_eV": -5.08, "lower_mark_eV": -9.6, "upper_mark_eV": -1.2}, "H 1s": {"electrons_per_atom": 0.7, "centre_eV": -5.66, "lower_mark_eV": -9.4, "upper_mark_eV": -3.4}, "O 2p": {"electrons_per_atom": 4.5, "centre_eV": -3.52, "lower_mark_eV": -6.7, "upper_mark_eV": -0.4}, "N 2p": {"electrons_per_atom": 3.5, "centre_eV": -2.99, "lower_mark_eV": -4.1, "upper_mark_eV": -1.7}}, "shares_within_0.3_eV_of_the_valence_band_top_percent": {"O 2p": 61, "C 2p": 32, "N 2p": 2, "the rest": 6}, "shares_within_0.3_eV_of_the_conduction_band_bottom_percent": {"C 2p": 65, "O 2p": 31, "N 2p": 2, "the rest": 2}, "shares_of_the_highest_filled_state_percent": {"O 2p": 56, "C 2p": 37, "N 2p": 3, "the rest": 4}, "shares_of_the_lowest_empty_state_percent": {"C 2p": 62, "O 2p": 35, "N 2p": 2, "the rest": 2}}, "ground_state": {"method": "r²SCAN+rVV10", "program": "our DFT code", "energy_above_hull_meV_per_atom": 354, "magnetic_order": "none"}, "notes_on_the_results": {"notes": ["The remaining notes are on the crystal's structure and ground state.", "In our tests on crystals of molecules, so narrow a gap in r²SCAN+rVV10 was typically 25 to 40% narrower than HSE06's, which may itself be too narrow."]}, "run_times": {"this_property": ["Our DFT code, r²SCAN+rVV10 single point with density of states (56 atoms, 36 k-points, 378-point k-mesh for the density of states): 88 s on 16 vCPUs (AMD EPYC)."]}}